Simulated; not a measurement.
{"property": "formation energy and charge levels of a defect in a 2D semiconductor or insulator", "host": "monolayer GaS (GaSe type)", "formula": "GaS", "defect": "Y on a site of S", "symbol": "Y_S", "series": ["Atoms on a site of S, in monolayer GaS, with what is put in changing", "Monolayers with Y on the site of an anion, with the host changing"], "method": "Plane-wave PAW DFT in our DFT code, on a free-standing monolayer that repeats only in its plane, with no symmetry and no vibrations. r²SCAN+rVV10 made 73 rough relaxations in a cell of 48 sites at one k-point, from different sites, remade bonds, random moves and net spins, and from the lowest neutral shapes among 120 relaxations in a learned potential. The search had no starts from the learned potential PET-MAD. In 3,051 other cases its starts gave a neutral form over 0.1 eV (4% of a typical gap) below the other first starts' in 1.0%, and such a form of another defect in 2.4%. That test covered only neutral states. r²SCAN+rVV10 relaxed the lowest few at each charge in the main cell of 144 sites at Γ, and HSE06, which has no dispersion here, relaxed the lowest few of those, and each charge's shape at the next. r²SCAN+rVV10 also tried HSE06's lowest. rev-vdW-DF2 relaxed only r²SCAN+rVV10's lowest, or failing that HSE06's. Each of these three functionals has its own lattice, which is held. Forces were brought under 0.025 eV/Å. The charges from −2 to +2 were tried. The screened hybrid is a single point on HSE06's structure. It is r²SCAN with a share of exact exchange that follows the sheet's calculated screening, from 15% at short range to 100% at long range. Spin–orbit coupling is only in the values that name it, which are single points with any moment along the normal. Each listed charge's lowest state in the main cell was tested by our DFT code's search for lower electronic states. A charged cell is corrected to a lone defect by our own form of the dielectric-slab correction (after Komsa and others, Phys. Rev. X 4, 031044), with r²SCAN+rVV10's static polarisabilities and the far atoms' potentials. The large cell has 256 sites.", "lab_check_and_known_error": "This kind missed its lab check for levels, sites and ionisation energies, and passed it for the type of doping. The levels were measured by tunnelling in Mo and W dichalcogenides on substrates, while these sheets are free, and are themselves uncertain by 0.1 to 0.35 eV. With spin–orbit shifts added, HSE06's one-electron levels missed 21 measured depths by 0.30 eV on average (14% of the gap, against a mark of 10%), mostly by being shallower, and ordered 87% of clearly different pairs rightly. Its charge transition levels missed 12 by 0.29 eV (15%), the screened hybrid's by 0.27 (14%), and both ordered only 55% rightly. HSE06 had the measured type of doping in 24 of 26 cases, and the site, shape or spin in 10 of 14, some of them measured on thicker crystals, and two hosts' ionisation energies missed by 3% on average. Before doubtful measurements were set aside those were 25 of 29, 10 of 15 and, for three hosts, 6%. No formation energy was checked against a measurement. In r²SCAN+rVV10, and mostly in Mo and W dichalcogenides, a cell about twice as large moved formation energies and levels by 0.02 eV on average (under 1% of the mean energy or gap), though a shallow carrier's can move by 0.2. In that functional VASP repeated 49 formation energies to 0.02 eV on average (0.7% of their mean size), and 99 levels to under 0.01 eV (0.3% of the gap). In 59 cases from across this kind, a search with three times the starts found an HSE06 state that was over 0.1 eV lower (4% of a typical gap) at 10 of 195 charges, by up to 0.85 eV, though at none in a Mo or W dichalcogenide.", "definitions": "A defect counts as named while its guests stay near their sites and no other atom leaves its own by most of a bond. Other defects of the same atoms, such as swaps, weren't searched in full. Charge transition levels are thermodynamic, between the lowest shapes and spins found at each charge, and include the weakly screened energy of charging a sheet in vacuum. Of the band gaps, only the screened hybrid's and G₀W₀'s have that energy too, so a level just beyond another method's edge (a negative depth) can be inside a free sheet's gap. The screened hybrid's depths can be a few tenths of an eV too large, as its gap is mostly wider than G₀W₀'s and lacks spin–orbit coupling. A substrate or a dielectric would narrow the gap, and make donors and acceptors shallower. A carrier spreads over the cell if its mean weight on the outer half of the atoms is over 60% of that on all. A charge that is only such a carrier isn't counted, and a method that doesn't hold a charge has no value for its levels. A defect that is positive at mid-gap acts as a donor, and one that is negative as an acceptor, while a neutral one may still be a deep trap. There two charges are given where a level lies within 0.1 eV, and a neutral defect's spread carrier counts as given up. The screening length is 2π times the in-plane polarisability. One-electron levels are Kohn–Sham eigenvalues above that method's valence band, aligned by the far atoms with no charge correction. They're among the ten bands on either side of the last filled one, less those that spread over the cell. Without spin or spin–orbit coupling each holds two electrons. HSE06's solid reservoirs have r²SCAN+rVV10's cells, which are scaled to its own minimum unless they hold layers, chains or molecules. In a limit that is rich in one of the host's elements, the monolayer sets the other's, and no further compound is considered. A method in which the monolayer is unstable against its elements has no such limits. Heights count from the bent sheet, and nearest atoms are in Å from the defect's middle, with z along the normal. Moments are Hirshfeld's. A small v is a vacancy.", "notes": ["In HSE06 and r²SCAN+rVV10 neutral Y_S is metastable, since the same atoms are lower as another defect, which is described at the end. No barrier between them was calculated, and no other neutral value is of that form.", "Y_S(+1) ended with another shape in rev-vdW-DF2 than it started with.", "At the charge +2 the atoms ended in HSE06 as another defect than when neutral, or didn't settle, so the levels and the stable charges leave it out.", "In r²SCAN+rVV10 the level to the charge -2 lies well inside the conduction band, and isn't listed."], "host_values": {"lattice_constants_Å": {"HSE06": [3.598], "r²SCAN+rVV10": [3.577], "rev-vdW-DF2": [3.61]}, "bonds_in_HSE06_Å": {"Ga–S": [2.33], "Ga–Ga": [2.46]}, "band_gap_eV": {"HSE06": 3.24, "screened hybrid": 4.29, "r²SCAN+rVV10": 2.81, "rev-vdW-DF2": 2.43, "r²SCAN+rVV10 with spin–orbit coupling": 2.8, "G₀W₀ from r²SCAN, on HSE06's structure": 4.25}, "valence_band_from_the_vacuum_eV": {"HSE06": -6.78, "screened hybrid": -7.34, "r²SCAN+rVV10": -6.49, "rev-vdW-DF2": -6.45, "r²SCAN+rVV10 with spin–orbit coupling": -6.49}, "static_screening_length_in_r²SCAN+rVV10_Å": 32.8, "carriers_trapped_by_the_perfect_sheet": {"about": "In the same cells and methods, the sheet with no defect was searched for a pair of holes or of electrons that traps itself, from joined atoms and broken bonds, and in HSE06 for a single carrier, from a few distortions. A positive depth means that they are lower trapped than in the band, and a negative one that the state is metastable. No barrier to trapping was calculated, and none of this was checked against a measurement.", "states": [{"carriers": "two electrons", "structure_in_HSE06": "Of the host's atoms, these have drawn together: Ga–Ga from 4.36 to 2.71 Å. Of the host's atoms, these have drawn apart: Ga–S from 2.33 to 3.26 Å and Ga–S from 2.33 to 3.27 Å.", "transition": "(0/-2)", "below_the_conduction_band_eV": {"HSE06": -0.64, "screened hybrid": -0.13, "r²SCAN+rVV10": -0.77}}, {"carriers": "a hole", "structure_in_HSE06": "No bond is made or broken. The largest moment is 0.12 μB, on Ga.", "transition": "(+1/0)", "above_the_valence_band_eV": {"HSE06": -0.27, "screened hybrid": 0.25}}, {"carriers": "two holes", "structure_in_HSE06": "Of the host's atoms, these have drawn apart: Ga–Ga from 2.46 to 4.32 Å.", "transition": "(+2/0)", "above_the_valence_band_eV": {"HSE06": -0.43, "screened hybrid": 0.01, "r²SCAN+rVV10": -0.83}}]}, "formation_energy_eV_per_formula_unit": {"HSE06": -1.55, "r²SCAN+rVV10": -1.46, "rev-vdW-DF2": -1.28}}, "formation_energy_when_neutral_eV": {"caution": "Some of these results are doubtful; see the notes after them.", "from hcp Y and α-S": {"HSE06": 3.25, "r²SCAN+rVV10": 3.19, "rev-vdW-DF2": 2.86, "r²SCAN+rVV10 in the large cell": 3.18}, "on the two limits": "They are lower bounds, since a guest's own compounds with the host's elements may form first, which can raise them by several eV.", "Ga-rich, with Y from hcp Y": {"HSE06": 1.71, "r²SCAN+rVV10": 1.72, "rev-vdW-DF2": 1.58}, "S-rich, with Y from hcp Y": {"HSE06": 3.25, "r²SCAN+rVV10": 3.19, "rev-vdW-DF2": 2.86}, "notes_on_the_results": {"caution": ["At the charge 0 the same atoms were 0.8 eV lower as another defect, in HSE06, which isn't counted."]}}, "charge_with_the_Fermi_level_at_mid_gap": {"HSE06": "0", "screened hybrid": "0", "r²SCAN+rVV10": "0", "rev-vdW-DF2": "0"}, "charges_stable_within_the_gap": {"HSE06": [1, 0, -1], "screened hybrid": [1, 0, -1]}, "charge_transition_levels": [{"transition": "(+1/0)", "caution": "Some of these results are doubtful; see the notes after them.", "from_the_vacuum_eV": {"HSE06": -5.46, "screened hybrid": -5.57, "r²SCAN+rVV10": -5.52, "rev-vdW-DF2": -5.47, "r²SCAN+rVV10 with spin–orbit coupling": -5.52, "r²SCAN+rVV10 in the large cell": -5.53}, "above_the_valence_band_eV": {"HSE06": 1.32, "screened hybrid": 1.77, "r²SCAN+rVV10": 0.97, "rev-vdW-DF2": 0.98, "r²SCAN+rVV10 with spin–orbit coupling": 0.97, "r²SCAN+rVV10 in the large cell": 0.97}, "below_the_conduction_band_eV": {"HSE06": 1.92, "screened hybrid": 2.52, "r²SCAN+rVV10": 1.83, "rev-vdW-DF2": 1.45, "r²SCAN+rVV10 with spin–orbit coupling": 1.83, "r²SCAN+rVV10 in the large cell": 1.84}, "notes_on_the_results": {"caution": ["At the charge 0 the same atoms were 0.8 eV lower as another defect, in HSE06, which isn't counted."]}}, {"transition": "(0/-1)", "caution": "Some of these results are doubtful; see the notes after them.", "from_the_vacuum_eV": {"HSE06": -4.41, "screened hybrid": -4.4, "r²SCAN+rVV10": -4.38, "rev-vdW-DF2": -4.71, "r²SCAN+rVV10 with spin–orbit coupling": -4.38, "r²SCAN+rVV10 in the large cell": -4.39}, "above_the_valence_band_eV": {"HSE06": 2.36, "screened hybrid": 2.94, "r²SCAN+rVV10": 2.11, "rev-vdW-DF2": 1.74, "r²SCAN+rVV10 with spin–orbit coupling": 2.11, "r²SCAN+rVV10 in the large cell": 2.1}, "below_the_conduction_band_eV": {"HSE06": 0.88, "screened hybrid": 1.36, "r²SCAN+rVV10": 0.69, "rev-vdW-DF2": 0.69, "r²SCAN+rVV10 with spin–orbit coupling": 0.69, "r²SCAN+rVV10 in the large cell": 0.7}, "notes_on_the_results": {"caution": ["At the charge 0 the same atoms were 0.8 eV lower as another defect, in HSE06, which isn't counted."]}}], "agreement_of_the_methods": "HSE06, r²SCAN+rVV10 and rev-vdW-DF2 agree on the sign of the formation energy from the elements, and span 0.39 eV, or 12% of the largest. HSE06, screened hybrid, r²SCAN+rVV10 and rev-vdW-DF2 agree on its charge at mid-gap. From the vacuum, the 4 functionals' (+1/0) levels span 0.11 eV, or 3% of HSE06's gap. From the vacuum, the 4 functionals' (0/-1) levels span 0.33 eV, or 10% of HSE06's gap.", "states": [{"charge": 1, "method": "HSE06", "net_spin_μB": 0, "structure": "One Y lies 0.92 Å outwards and 1.23 Å sideways from a site of S, with 2 S at 2.63 Å and 4 Ga at 2.81, 2.88, 3.43 and 3.53 Å. Around a taken site of S, Ga–Ga has closed from 3.60 to 2.82 Å and Ga–Ga has closed from 3.60 to 2.97 Å.", "Bader_charges_e": ["Y +1.70"], "one_electron_levels_in_the_gap_eV": {"HSE06": ["0.10: filled, 56% on S, 40% on Ga", "0.70: filled, 47% on Ga, 29% on S, 24% on Y", "2.11: empty, 40% on Ga, 36% on Y, 25% on S", "2.71: empty, 56% on Y, 23% on Ga, 21% on S", "2.92: empty, 49% on Ga, 31% on S, 20% on Y", "2.97: empty, 44% on Ga, 30% on S, 26% on Y", "3.12: empty, 44% on Ga, 29% on S, 26% on Y", "3.18: empty, 47% on Ga, 30% on S, 23% on Y", "3.23: empty, 50% on Ga, 34% on S, 16% on Y"], "r²SCAN+rVV10 with spin–orbit coupling": ["0.08 (×2): filled", "0.60 (×2): filled", "1.56 (×2): empty", "2.24 (×2): empty", "2.46 (×2): empty", "2.54 (×2): empty", "2.64 (×2): empty", "2.68 (×2): empty", "2.77 (×2): empty"]}, "charge_correction_eV": 0.94, "nearest_atoms": ["Y 0.55 -0.28 3.11", "Ga -1.96 1.04 1.17", "Ga -0.97 -1.59 1.04", "Ga 0.96 1.54 1.01", "S 1.09 -2.67 2.13", "S 2.93 0.34 2.17", "S -2.21 3.23 2.22", "S -4.00 0.24 2.22", "Ga 3.05 -1.77 1.11"], "next_states_found": [{"higher_by_eV": {"HSE06": 0.27}, "net_spin_μB": 2, "structure": "One Y lies 0.95 Å outwards and 1.07 Å sideways from a site of S, with 2 S at 2.75 Å and 4 Ga at 2.84 (×2), 3.26 and 3.68 Å. Around a taken site of S, Ga–Ga has closed from 3.60 to 3.09 Å and Ga–Ga has closed from 3.60 to 3.10 Å. The sheet bends by 0.2 Å across the cell."}]}, {"charge": 0, "method": "HSE06", "net_spin_μB": 1, "structure": "One Y lies 0.86 Å outwards and 1.09 Å sideways from a site of S, with 2 S at 2.73 Å and 4 Ga at 2.78 (×2), 3.07 and 3.60 Å. Around a taken site of S, Ga–Ga has closed from 3.60 to 2.85 Å and Ga–Ga has closed from 3.60 to 2.86 Å.", "largest_moments_μB": ["Y 0.42", "Ga 0.15", "Ga 0.07", "Ga 0.07"], "Bader_charges_e": ["Y +1.55"], "one_electron_levels_in_the_gap_eV": {"HSE06": ["0.27: up, filled, 54% on S, 42% on Ga", "0.88: up, filled, 49% on Ga, 29% on S, 22% on Y", "1.28: up, filled, 41% on Ga, 34% on Y, 24% on S", "2.95: up, empty, 41% on Y, 35% on Ga, 25% on S", "3.10: up, empty, 57% on Ga, 34% on S, 9% on Y", "3.15: up, empty, 44% on Ga, 33% on S, 23% on Y", "0.38: down, filled, 48% on S, 47% on Ga, 5% on Y", "1.04: down, filled, 51% on Ga, 28% on S, 20% on Y", "2.41: down, empty, 49% on Ga, 27% on S, 24% on Y", "3.10: down, empty, 45% on Ga, 31% on S, 24% on Y", "3.20: down, empty, 49% on Ga, 35% on S, 16% on Y"], "r²SCAN+rVV10 with spin–orbit coupling": ["0.25: filled", "0.33: filled", "0.82: filled", "0.95: filled", "1.14: filled", "1.98: empty", "2.50: empty", "2.63: empty", "2.67: empty", "2.73: empty"]}, "nearest_atoms": ["Y 0.47 -0.27 3.07", "Ga -1.76 1.01 1.39", "Ga -0.76 -1.63 0.98", "Ga 1.03 1.46 0.98", "S 3.01 0.29 2.23", "S 1.25 -2.75 2.22", "S -2.18 3.31 2.27", "S -3.97 0.23 2.27", "Ga 3.10 -1.79 1.15"]}, {"charge": -1, "method": "HSE06", "net_spin_μB": 0, "structure": "One Y lies 0.88 Å outwards and 1.10 Å sideways from a site of S, with 4 Ga at 2.72 (×2), 2.91 and 3.60 Å and 2 S at 2.78 Å. Around a taken site of S, Ga–Ga has closed from 3.60 to 2.90 Å (×2).", "Bader_charges_e": ["Y +1.52"], "one_electron_levels_in_the_gap_eV": {"HSE06": ["0.14: filled, 64% on S, 36% on Ga", "0.60: filled, 48% on Ga, 47% on S, 5% on Y", "1.30: filled, 51% on Ga, 28% on S, 21% on Y", "1.47: filled, 51% on Ga, 26% on S, 23% on Y", "3.17: empty, 49% on Ga, 32% on S, 20% on Y"], "r²SCAN+rVV10 with spin–orbit coupling": ["0.05 (×2): filled", "0.13 (×2): filled", "0.55 (×2): filled", "1.23 (×2): filled", "1.42 (×2): filled", "2.74 (×2): empty"]}, "charge_correction_eV": 0.66, "nearest_atoms": ["Y 0.48 -0.27 3.10", "Ga -1.75 1.01 1.75", "Ga -0.63 -1.55 0.97", "Ga 1.03 1.32 0.96", "S 3.09 0.24 2.33", "S 1.34 -2.80 2.33", "Ga 3.11 -1.80 1.19", "S 1.35 3.37 2.24", "S -2.25 -2.86 2.24", "S -2.24 3.43 2.35", "S -4.09 0.23 2.35"]}], "lowest_neutral_shapes_of_the_search": [{"method": "r²SCAN+rVV10, roughly, in the small cell", "above_the_lowest_eV": 0.0, "net_spin_μB": 1, "structure": "One Y lies 0.88 Å outwards and 1.07 Å sideways from a site of S, with 2 S at 2.74 Å and 4 Ga at 2.77 (×2), 3.04 and 3.63 Å. Of the host's atoms, these have drawn together: Ga–Ga from 3.58 to 2.81 Å."}, {"method": "r²SCAN+rVV10, roughly, in the small cell", "above_the_lowest_eV": 0.21, "net_spin_μB": 1, "structure": "One Y lies 0.92 Å outwards and 0.99 Å sideways from a site of S, with 3 Ga at 2.61, 2.94 and 3.02 Å and 3 S at 2.74, 2.89 and 3.46 Å. Around a taken site of S, Ga–Ga has closed from 3.58 to 2.81 Å and Ga–Ga has closed from 3.58 to 3.15 Å."}], "the_same_neutral_atoms_as_another_defect": {"lower_by_eV": {"HSE06": 0.82, "r²SCAN+rVV10": 0.71}, "method": "HSE06", "net_spin_μB": 1, "structure": "One Ga lies 1.29 Å outwards and 1.34 Å sideways from a site of S, with 1 Y at 3.31 Å. From it, that site's other neighbours are 2 Ga at 2.96 Å. One Y lies 0.71 Å outwards and 0.51 Å sideways from a site of Ga, with 2 S at 2.61 Å and 4 Ga at 2.98, 3.10 (×2) and 3.31 Å. Those two sites are 2.33 Å apart."}, "run_times": ["r²SCAN+rVV10 single point in our DFT code (48 atoms): 14 s on 4 vCPUs (AMD EPYC).", "r²SCAN+rVV10 rough relaxations of the search, up to eight in turn, in our DFT code, 17 runs (48 atoms): 109 to 4,172 s each on 4 vCPUs (AMD EPYC 9755).", "relaxations with a learned potential, and not DFT (48 atoms): 6 s on one shared H100.", "r²SCAN+rVV10 single point in our DFT code, 6 runs (144 atoms): 38 to 282 s each on 16 vCPUs (AMD EPYC, AMD EPYC 9755).", "r²SCAN+rVV10 relaxation in our DFT code, 10 runs (144 atoms): 158 to 678 s each on 16 vCPUs (AMD EPYC 9755).", "HSE06 single point in our DFT code (144 atoms): 14 s on one H200.", "HSE06 relaxation in our DFT code, 13 runs (144 atoms): 14 to 33 s each on one H100.", "r²SCAN+rVV10 search for a lower electronic state in our DFT code, 5 runs (144 atoms): 410 to 729 s each on 16 vCPUs (AMD EPYC 9755).", "HSE06 search for a lower electronic state in our DFT code, 5 runs (144 atoms): 32 to 49 s each on one H100.", "screened hybrid single point in our DFT code (144 atoms): 35 s on one H200.", "screened hybrid single point with a search for a lower electronic state in our DFT code, 4 runs (144 atoms): 47 to 116 s each on one H100.", "rev-vdW-DF2 single point in our DFT code (144 atoms): 43 s on 16 vCPUs (AMD EPYC).", "rev-vdW-DF2 relaxation with a search for a lower electronic state in our DFT code, 4 runs (144 atoms): 170 to 563 s each on 16 vCPUs (AMD EPYC 9755).", "r²SCAN+rVV10 spin–orbit single point in our DFT code (144 atoms): 12 s on one H200.", "r²SCAN+rVV10 spin–orbit single point with a search for a lower electronic state in our DFT code, 4 runs (144 atoms): 19 to 45 s each on one H100.", "r²SCAN+rVV10 single point in our DFT code (256 atoms): 74 s on 32 vCPUs (AMD EPYC).", "r²SCAN+rVV10 relaxation in our DFT code, 4 runs (256 atoms): 17 to 64 s each on one H100."]}